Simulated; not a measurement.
{"formula": "Y2InAl2", "space_group": "Cmmm", "property": "relaxed structure and formation energy", "method": {"name": "r²SCAN", "program": "dft", "known_error": "On alloys and other crystals with few anions or none in our tests, it missed measured formation enthalpies by 0.05 eV per atom and volumes by 1.5% on average. Its competing phases and elements may have used any of our builds. Put on one zero, their energies agreed within 0.13 meV per atom in nine of ten, but about one magnetic run in fifty ended in another state."}, "notes": ["A learned potential took the relaxation's first steps, and DFT finished it. No distortion of lower symmetry was looked for, except any that an order of spins or orbitals brings, so the crystal may be unstable against one.", "The hull is built from a list of measured and predicted phases of these elements, in the same method. Most of those were relaxed by a learned potential and then loosely by DFT, which in a few left the potential's cell as it was.", "In our tests the cohesive energies of 22 transition metals missed by 0.4 eV per atom on average, and a compound carries its elements' errors in proportion.", "The states at the Fermi level are averaged over about 0.1 eV.", "The formation energy is relative to hcp Y (ferromagnetic in r²SCAN, unlike the real metal; the moments lower that metal by about 40 meV per Y atom), tetragonal In and fcc Al.", "Our list of phases has no other structure of this formula, so none was compared."], "structure": {"cell": {"a": 4.522, "b": 14.492, "c": 3.522}, "sites": [["Y", "4i", 0, 0.1216, 0], ["In", "2c", 0.5, 0, 0.5], ["Al", "4j", 0, 0.2974, 0.5]], "relaxed_in": "r²SCAN", "before_relaxation": {"source": "a calculated one from the Alexandria database", "space_group": "Cmmm", "cell": {"a": 4.478, "b": 14.611, "c": 3.558}, "sites": [["Y", "4i", 0, 0.1225, 0], ["In", "2c", 0.5, 0, 0.5], ["Al", "4j", 0, 0.2979, 0.5]]}}, "values": {"formation_energy_eV_per_atom": -0.569, "energy_above_hull_meV_per_atom": 28, "cohesive_energy_eV_per_atom": 4.13, "band_gap_eV": 0.0, "states_at_fermi_level_per_eV_per_atom": 0.52, "unenhanced_sommerfeld_coefficient_mJ_per_K2_per_mol_of_atoms": 1.23, "density_g_per_cm3": 4.99, "volume_Å3_per_atom": 23.08, "magnetic_order": "none", "dimensions_of_bonding": 3, "is_polar": false, "nearest_neighbours_Å": {"Al–Al": 2.65, "In–Al": 2.94, "Y–Al": 3.1}, "neighbours": {"Y": "6 Al at 3.10 Å, 4 In at 3.36 Å and 3 Y at 3.52 Å", "In": "2 Al at 2.94 Å (180° apart), 8 Y at 3.36 Å and 2 In at 3.52 Å [cuboctahedron]", "Al": "2 Al at 2.65 Å (117° apart), 1 In at 2.94 Å and 6 Y at 3.10 Å"}, "lowest_mixture_of_other_formulas": [{"formula": "YAl2", "space_group": "Fd-3m", "share_of_atoms": 0.6, "formation_energy_eV_per_atom": -0.581, "structure_is_from": "the Materials Project"}, {"formula": "YIn", "space_group": "Cmcm", "share_of_atoms": 0.4, "formation_energy_eV_per_atom": -0.621, "structure_is_by_analogy": true}], "energy_above_that_mixture_meV_per_atom": 28}, "notes_on_the_results": {"notes": ["The YIn in the mixture lies 17 meV per atom below a measured form, which is in space group Pm-3m (COD 1539397).", "The relaxed crystal is itself among the listed phases, one from Alexandria.", "No lower state came from starting with parallel or opposed spins."]}, "run_times": {"relaxation_and_ground_state": ["The learned potential PET-MAD, first guess at the structure, which DFT may not use (5 atoms): 15 s on 4 vCPUs (Intel Xeon).", "r²SCAN single point, 10 runs: from 7 s (5 atoms, 288 k-points, light settings) to 15 s (5 atoms, 768 k-points) on 4 vCPUs (AMD EPYC), summing to 2.1 min.", "r²SCAN single point, 2 runs (10 atoms, 144 k-points, spin-polarised, light settings): 6 to 7 s each on 16 vCPUs (AMD EPYC).", "r²SCAN relaxation (5 atoms, 320 k-points, 6 steps): 14 s on 4 vCPUs (AMD EPYC).", "r²SCAN single point with band energies (5 atoms, 384 k-points, bands at 334 k-points): 16 s on 4 vCPUs (AMD EPYC).", "Together these used 15 vCPU-minutes."]}}